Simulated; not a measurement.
{"formula": "CaRhGa5", "space_group": "P4/mmm", "property": "electric field gradients and quadrupole couplings", "method": {"name": "r²SCAN", "program": "dft", "known_error": "In our tests on 74 crystals, 83 quadrupole couplings of various elements lay typically 10% from the measured ones, and within 25% four times in five, though small ones can be far off."}, "notes": ["The gradients are for atoms at rest. Vzz is the tensor's principal value of largest size. A coupling is the size of eQVzz/h, for the isotope's tabulated quadrupole moment Q (Stone, IAEA, INDC(NDS)-0833, 2021). A site's number counts its element's sites in the structure's order."], "caution": "Some of these results are doubtful; see the notes after them.", "structure": {"cell": {"a": 4.319, "c": 6.814}, "sites": [["Ca", "1a", 0, 0, 0], ["Rh", "1b", 0, 0, 0.5], ["Ga", "1c", 0.5, 0.5, 0], ["Ga", "4i", 0, 0.5, 0.3033]], "relaxed_in": "r²SCAN", "starting_structure": "a calculated one from the Alexandria database"}, "values": {"sites": {"Ca": {"Vzz_1e21_V_per_m2": -0.31, "asymmetry": 0.0, "isotope": "43Ca", "quadrupole_coupling_size_MHz": 0.303, "highest_NQR_line_MHz": 0.065}, "Rh": {"Vzz_1e21_V_per_m2": -1.0, "asymmetry": 0.0}, "Ga1": {"Vzz_1e21_V_per_m2": 2.12, "asymmetry": 0.0, "Vzz_axis": "along c", "isotope": "69Ga", "quadrupole_coupling_size_MHz": 8.76, "highest_NQR_line_MHz": 4.38}, "Ga2": {"Vzz_1e21_V_per_m2": 11.6, "asymmetry": 0.54, "Vzz_axis": "at right angles to c", "isotope": "69Ga", "quadrupole_coupling_size_MHz": 48.0, "highest_NQR_line_MHz": 25.1}}}, "ground_state": {"method": "r²SCAN", "program": "dft", "energy_above_hull_meV_per_atom": 66, "magnetic_order": "none"}, "notes_on_the_results": {"notes": ["By Löwdin's projections, Ga1's p orbital along the axis of Vzz holds 0.66 electrons, and the two across it 0.71 each on average; Ga2's p orbital along the axis of Vzz holds 0.50 electrons, and the two across it 0.73 each on average. These counts move charge from anions to cations, so they compare only between sites with like neighbours, and to about 0.03 electron. In our tests such counts followed large changes of a gradient, but not always those of about 10%.", "At Ca and Rh, a coarser mesh of k-points may change the gradient by up to a quarter, or by 0.04 × 10²¹ V/m² where it is small."]}, "run_times": {"this_property": ["r²SCAN single point with electric field gradients (7 atoms, 3,072 k-points): 10 s on 16 vCPUs (AMD EPYC).", "r²SCAN single point with electric field gradients (7 atoms, 1,440 k-points): 20 s on 4 vCPUs (AMD EPYC).", "r²SCAN single point (7 atoms, 640 k-points): 14 s on 4 vCPUs (AMD EPYC).", "Together these used 4.9 vCPU-minutes."]}}